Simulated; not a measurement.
{"material": "amorphous B₅₀Si₅₀ oxide", "nominal_atomic_percent": {"B": 18.18, "O": 63.64, "Si": 18.18}, "how_its_cells_were_made": "The learned potential PET-MAD-S 1.6 cooled 6 melts of about 99 atoms (starting temperature 4300 to 4500 K) at 120 K/ps, with its pressure corrected to DFT's, to 45% of their starting temperature, and then to 300 K in a few ps. VASP, in r²SCAN+rVV10 without spin, then relaxed each glass's atoms and volume at 0 K. Springs kept the hot anions from pairing. So fast a quench leaves more disorder than a real glass has, and the composition may really crystallise or unmix.", "cell": "Number 1 of 6. One cell's values scatter about the glass's.", "atoms_in_the_cell": {"B": 18, "O": 63, "Si": 18}, "structure": {"method": "A learned potential's quench, last relaxed in r²SCAN+rVV10 by our DFT code.", "cubic_cell_side_angstrom": 11.221, "positions_angstrom": {"B": [[4.01, 1.18, 10.49], [8.51, 3.46, 11.07], [1.67, 8.53, 1.59], [6.94, 2.47, 3.24], [1.8, 0.56, 7.04], [11.14, 3.85, 7.85], [2.89, 3.2, 9.33], [9.06, 4.01, 3.43], [8.34, 0.41, 0.56], [8.68, 5.69, 10.09], [7.44, 8.72, 4.79], [7.8, 5.4, 7.77], [7.89, 9.2, 7.33], [5.17, 7.82, 5.31], [10.38, 7.98, 1.64], [8.26, 8.83, 2.43], [1.26, 2.53, 2.74], [1.56, 2.39, 5.19]], "O": [[0.33, 1.07, 10.55], [8.29, 8.04, 7.96], [9.69, 2.78, 11.1], [3.28, 8.68, 9.54], [0.21, 2.74, 8.56], [4.15, 6.37, 8.64], [2.69, 5.44, 1.06], [4.42, 2.14, 6.57], [3.46, 11.15, 10.45], [5.42, 10.95, 5.56], [10.37, 3.79, 6.72], [10.03, 6.7, 1.95], [1.28, 1.48, 6.18], [2.87, 3.71, 8.06], [3.58, 2.06, 9.54], [2.41, 3.44, 5.45], [8.36, 8.85, 3.8], [7.28, 0.78, 1.34], [8.87, 7.02, 10.35], [7.28, 2.86, 10.98], [8.53, 4.83, 11.1], [0.89, 2.21, 4.01], [3.87, 0.96, 4.27], [1.95, 6.51, 10.1], [9.59, 4.81, 4.4], [2.1, 8.04, 2.8], [7.76, 10.36, 8.04], [6.22, 8.2, 4.51], [0.78, 5.2, 2.88], [2.22, 3.81, 10.33], [8.25, 5.41, 6.49], [3.9, 7.89, 4.81], [9.78, 0.7, 8.62], [5.27, 10.38, 2.8], [9.42, 8.93, 1.73], [9.63, 9.5, 9.7], [5.04, 9.39, 0.29], [2.41, 3.26, 2.52], [4.97, 1.55, 0.17], [3.32, 5.76, 3.48], [9.65, 4.13, 2.2], [6.49, 5.48, 8.09], [0.44, 5.03, 8.3], [6.55, 1.33, 3.88], [2.49, 9.27, 0.79], [5.42, 7.33, 6.55], [0.45, 2.14, 1.7], [0.2, 5.07, 0.33], [10.79, 7.5, 8.6], [1.15, 0.28, 8.19], [0.39, 8.34, 1.18], [6.2, 2.92, 2.15], [8.72, 5.24, 8.78], [4.5, 4.83, 6.43], [7.76, 9.23, 6.0], [9.61, 0.51, 1.06], [1.88, 7.19, 7.62], [2.98, 11.15, 6.74], [7.09, 8.8, 1.74], [4.68, 7.79, 2.29], [10.82, 6.33, 6.23], [8.01, 0.1, 10.5], [8.03, 3.15, 3.7]], "Si": [[3.56, 9.6, 10.86], [3.57, 3.53, 6.62], [2.35, 4.88, 2.54], [9.39, 8.0, 9.17], [10.66, 1.65, 0.55], [1.73, 5.19, 10.99], [0.05, 1.19, 8.96], [3.5, 7.38, 3.32], [2.83, 7.24, 8.96], [9.76, 5.1, 5.96], [5.35, 0.25, 3.97], [10.77, 5.27, 1.82], [6.36, 2.03, 0.8], [8.79, 10.79, 9.21], [5.51, 9.09, 1.82], [5.11, 5.99, 7.4], [0.39, 6.52, 7.64], [4.13, 0.69, 5.9]]}}, "density": {"method": "The volume that VASP's r²SCAN+rVV10 gave after the learned potential's quench.", "known_error": "It was 4% from the measured density (root mean square) in 45 oxide glasses and dense films.", "g_per_cm3": 2.01}, "thermal_conductivity": {"method": "Calculated by the harmonic theory of Allen and Feldman, in r²SCAN+rVV10 without spin, by our plane-wave PAW DFT code. That relaxed the cell's atoms again at its volume, to 0.003 eV/Å, and found its force constants by perturbation theory, at 500 eV and Γ. They were interpolated to 4×4×4 wavevectors, with the long-ranged forces of the Born charges. A mode's diffusivity sums its couplings to the others by the heat flux, and we gave that sum's delta function a Gaussian's standard deviation of 1.8 meV, which is four spacings of the lower half of the modes. The modes have Bose–Einstein statistics, and the structure is frozen at every temperature. Anharmonicity, the long free paths of sound waves, any electrons' heat and a film's interfaces are left out.", "known_error": "It usually reads low, and it failed its check on films. For about 55 bulk oxide glasses at room temperature, it gave a median 0.8 of the measured value, and 0.65 to 1.1 for eight in ten. About a quarter of those were measured as diffusivities, which we multiplied by our own heat capacities. For 19 oxide and nitride films the median was 0.8 too, but that range was 0.5 to 1.6, and it predicted the changes between one laboratory's films no better than assuming none. In–Zn and In–Ga–Zn oxides read 0.45 to 0.75, and no oxide of Hf or Zr could be checked. Other temperatures are nearly unchecked, and the cold values can be much lower still, as Si₃N₄'s was at 100 K.", "at_300_k_w_per_m_k": 0.651, "along_x_y_and_z_at_300_k_w_per_m_k": [0.638, 0.615, 0.7], "by_temperature_w_per_m_k": {"100 K": 0.312, "150 K": 0.431, "200 K": 0.522, "250 K": 0.593, "300 K": 0.651, "400 K": 0.738, "500 K": 0.799, "600 K": 0.843}}, "dielectric_response": {"method": "Perturbation theory in r²SCAN+rVV10 by our DFT code, on a shifted 2×2×2 mesh, with the ions' part from the harmonic modes at Γ. One soft mode can dominate that part in a cell.", "known_error": "These weren't themselves checked against measurements. In 356 oxide cells both constants were a median 2% above those of a method in VASP, whose static constant erred by about 25% against measured oxides. That one was 1.6 to 1.8 times too high for five of nine films with much La or Zr, and only 0.4 to 0.6 of the four highest measured constants, those of Nb₂O₅, SrTa₂O₆, LaLuO₃ and a bismuth borate.", "electronic_dielectric_constant": 2.11, "static_dielectric_constant": 3.48, "mean_born_charges_e": {"B": 2.28, "O": -1.56, "Si": 3.18}}, "run_times": ["r²SCAN+rVV10 relaxation, perturbation theory with a field and Allen–Feldman sums in our DFT code (99 atoms): 391 s on 16 vCPUs (AMD EPYC)."]}